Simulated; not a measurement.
{"material": "amorphous SiO₂/largely crystalline HfO₂ with an oxide layer of 75% Al and 25% Ba", "family": "dipole layers between amorphous silica and largely crystalline hafnia", "design": {"dopant": "Ba", "codopant": "Al", "share": 75}, "added_cations_1e14_per_cm2": {"Al": 5.44, "Ba": 1.81}, "method": "Learned potentials made this structure. NEP89 quenched the two films, and PET-MAD relaxed them, and then, with every mass set to 25 u, melted the middle of the stack at 5000 K, held it at 3200 K for 4.5 ps, cooled it to 1400 K in 9 ps and then to 100 K, and relaxed it. r²SCAN at 500 eV (PAW, Γ point, dipole correction) then relaxed it for up to 12 steps, towards 0.12 eV/Å. Atoms tagged 0 stayed where the potentials put them, and those tagged 2 moved as one body. The undoped stacks' and crystalline oxides' values were calculated beforehand in the DFT code, with the same PAW files. A threshold shift is the vacuum step of a blank, which is the same stack with a layer of HfO₂, less this stack's.", "check_against_measurements": "This method missed its check: for six elements, differences between mean shifts were 0.32 V off, where 0.25 was allowed and predicting no change gives 0.44. That supports a large change's direction, and not its size. The other quantities are unchecked. Measured with Al alone, in other stacks: +40 mV for each 10¹⁴/cm² (Suarez-Segovia et al., IEEE Electron Device Letters), and +0.12 V for 0.56 nm of its oxide (Zheng et al., IEEE Transactions on Electron Devices, 2022). No measured shift was compared for Ba.", "limits": "There is no silicon channel, gate metal or fixed charge, and the layer was put at the interface by hand. The potentials have no explicit long-range electrostatics. PET-MAD's energies favour large dipoles more than r²SCAN's do, so it probably exaggerates differences between layers. The slab's free faces can set its gap. The melt's height is fixed by an assumed volume for each oxide, which the added thickness mostly repeats.", "note": "This is one small glass. Its step scatters from glass to glass by 0.6 to 1.2 V, depending on the layer, so only the mean of many is a prediction. A state's shares are as the DFT code divides it among the atoms, and another division would give other shares.", "zero_of_the_shifts": "The blank only adds HfO₂ to HfO₂, which should shift nothing, yet its vacuum step lies 0.26 ± 0.05 V from that of the stack with no layer, for an unknown cause. So the zero of these shifts is unsure by about that much, and those from the blank were mostly more negative than the measured ones.", "threshold_shift_of_all_cells_V": {"mean": -0.43, "standard_error": 0.08, "cells": 127, "mean_from_the_stack_with_no_layer": -0.165}, "r2SCAN": {"vacuum_step_hafnia_less_silica_eV": 0.114, "slab_gap_eV": 4.016, "highest_filled_state_shares": {"O": 0.96, "Si": 0.0, "Hf": 0.02, "Al": 0.01, "Ba": 0.0}, "lowest_empty_state_shares": {"O": 0.71, "Si": 0.23, "Hf": 0.01, "Al": 0.01, "Ba": 0.04}, "threshold_shift_V": -1.509, "largest_force_left_eV_per_angstrom": 0.043, "dopants": {"Al": {"effective_coordination_number": 3.94, "oxygen_bond_angstrom": 1.778, "share_of_its_oxygens_on_Si": 0.47, "share_of_its_oxygens_on_Hf": 0.47}, "Ba": {"effective_coordination_number": 3.06, "oxygen_bond_angstrom": 2.566, "share_of_its_oxygens_on_Si": 0.43, "share_of_its_oxygens_on_Hf": 0.43}}, "Si_O_Si_bridges": 42, "oxygens_on_one_Si": 12, "O_O_bonds": 0}, "structure_from_the_learned_potentials": {"cell_angstrom": [10.5, 10.5, 29.0], "elements": "O O Si O Si O O O O O Si Si O O O O O O O Si O O Si O O O O O Si O O O O Si O Si O Si O O Si O O O Si O O O Si O Si Si Si Si Si O O O O O O O O O Si Si Si Si O Si O Si O O O Hf O O O O O O O Hf Hf O O O O O Hf Hf O O O O O O Hf Hf O O Hf O Hf O O Hf Hf O Hf Hf O O Hf O Hf O O Hf O O O O O O Hf O Hf O O Hf O O O Hf O Hf Hf O O Hf Hf O Al O Al Al Ba Al O O O O O O Al O Ba O Al O O", "tags": "1110110010000111110001001100101010111010100110110100000000110000011111112122121211122221112122111121111112211221122212222121222211221112112221121111111111111111111", "positions_angstrom": [[10.464, 3.508, 11.999], [10.258, 3.92, 9.373], [2.076, 0.657, 9.561], [2.556, 7.418, 8.776], [10.347, 2.797, 10.534], [7.267, 1.564, 13.734], [2.048, 0.667, 7.949], [3.734, 3.728, 6.016], [1.596, 9.63, 9.876], [0.396, 8.59, 7.732], [4.088, 7.032, 8.426], [5.14, 9.681, 6.897], [4.251, 5.845, 7.339], [8.062, 8.934, 15.96], [5.048, 0.01, 11.988], [8.728, 5.568, 11.54], [0.612, 7.288, 10.253], [3.098, 6.54, 11.603], [7.866, 5.01, 7.627], [4.957, 4.532, 6.7], [5.914, 10.472, 8.099], [8.26, 10.493, 9.294], [1.022, 4.642, 8.59], [4.654, 8.32, 7.636], [6.318, 1.498, 10.321], [6.451, 8.99, 10.324], [7.579, 8.41, 7.927], [7.849, 2.363, 8.366], [9.738, 9.125, 16.247], [9.134, 9.117, 5.855], [8.386, 3.254, 15.438], [1.551, 3.405, 7.678], [7.121, 4.219, 10.036], [1.189, 8.236, 9.08], [7.257, 9.263, 12.917], [1.638, 6.221, 10.981], [5.002, 8.027, 12.235], [7.139, 3.821, 8.446], [5.776, 5.643, 11.732], [9.204, 5.132, 5.484], [4.687, 6.738, 11.338], [6.347, 9.361, 5.822], [3.873, 10.435, 6.224], [1.949, 5.081, 9.834], [6.048, 9.237, 11.895], [7.524, 7.031, 5.74], [7.217, 4.065, 12.874], [1.032, 1.711, 10.271], [2.306, 0.413, 6.366], [3.562, 1.074, 10.103], [7.704, 5.474, 6.078], [7.001, 9.549, 8.922], [0.225, 5.644, 5.871], [2.143, 3.384, 6.136], [7.676, 8.526, 6.302], [5.615, 3.677, 7.917], [6.231, 4.824, 5.672], [2.024, 1.841, 5.632], [4.918, 6.79, 9.742], [8.952, 1.985, 10.75], [0.423, 7.21, 5.415], [0.58, 5.734, 7.465], [1.295, 9.807, 5.7], [1.266, 4.502, 5.307], [0.193, 8.676, 6.14], [7.217, 4.948, 11.486], [9.944, 5.026, 12.515], [7.816, 1.478, 9.713], [0.804, 5.867, 12.301], [7.185, 2.157, 15.268], [4.768, 2.569, 12.065], [4.862, 1.314, 11.062], [9.219, 6.787, 21.859], [2.279, 0.312, 17.998], [7.469, 9.54, 23.632], [5.722, 8.251, 23.252], [3.944, 5.373, 20.077], [2.223, 4.268, 21.669], [3.909, 2.804, 19.902], [3.973, 1.857, 23.691], [9.534, 5.006, 14.038], [0.667, 8.052, 19.431], [4.208, 6.332, 16.355], [9.225, 3.009, 23.257], [0.47, 0.424, 22.158], [5.727, 4.259, 21.672], [0.475, 1.858, 23.686], [7.53, 10.05, 19.875], [3.292, 3.841, 15.538], [5.197, 2.895, 17.658], [9.22, 8.252, 23.251], [0.261, 6.41, 18.074], [3.966, 9.542, 23.626], [7.47, 7.1, 23.679], [6.035, 7.824, 18.289], [5.335, 10.427, 17.813], [7.013, 5.345, 16.152], [10.452, 7.691, 16.543], [7.471, 5.668, 22.152], [9.395, 9.234, 19.52], [7.36, 2.819, 19.823], [7.441, 5.396, 19.933], [5.636, 9.361, 19.547], [0.447, 0.132, 19.939], [2.288, 9.259, 19.405], [3.968, 7.102, 23.678], [3.971, 4.297, 23.624], [2.174, 4.134, 19.615], [0.526, 1.441, 18.223], [0.466, 9.543, 23.623], [3.969, 5.671, 22.152], [7.363, 6.259, 18.037], [8.823, 7.525, 18.647], [7.475, 1.855, 23.693], [3.971, 0.424, 22.164], [0.472, 4.298, 23.62], [3.982, 6.744, 18.384], [5.725, 9.51, 21.674], [2.222, 6.79, 21.854], [5.725, 3.006, 23.259], [2.224, 1.538, 21.87], [9.323, 2.514, 17.966], [5.72, 6.784, 21.862], [2.216, 5.665, 18.275], [2.218, 9.514, 21.668], [9.223, 4.263, 21.669], [2.224, 3.009, 23.255], [5.724, 1.534, 21.877], [3.94, 1.476, 18.366], [9.075, 5.012, 17.889], [9.222, 1.538, 21.873], [7.472, 0.421, 22.165], [0.337, 5.324, 19.967], [0.562, 4.814, 16.566], [4.027, 0.197, 20.003], [2.22, 8.254, 23.248], [2.769, 8.238, 17.717], [5.688, 3.841, 19.634], [0.47, 5.673, 22.147], [7.475, 4.296, 23.627], [9.215, 9.513, 21.672], [9.1, 3.781, 19.612], [5.005, 4.481, 16.301], [0.471, 7.102, 23.674], [9.69, 3.626, 16.609], [3.975, 8.148, 19.922], [7.841, 5.188, 14.548], [7.069, 8.341, 14.43], [9.916, 1.303, 13.773], [6.067, 2.76, 13.176], [7.348, 6.728, 13.979], [5.632, 9.037, 15.246], [5.835, 3.092, 14.929], [2.266, 2.837, 17.915], [10.477, 9.82, 15.023], [5.544, 5.262, 18.195], [1.809, 3.589, 16.318], [9.818, 10.09, 17.643], [3.016, 8.246, 15.237], [7.194, 1.001, 16.314], [6.461, 9.931, 16.488], [0.516, 2.795, 19.775], [0.518, 2.346, 16.067]]}, "structure_after_r2SCAN": {"cell_angstrom": [10.5, 10.5, 29.0], "elements": "O O Si O Si O O O O O Si Si O O O O O O O Si O O Si O O O O O Si O O O O Si O Si O Si O O Si O O O Si O O O Si O Si Si Si Si Si O O O O O O O O O Si Si Si Si O Si O Si O O O Hf O O O O O O O Hf Hf O O O O O Hf Hf O O O O O O Hf Hf O O Hf O Hf O O Hf Hf O Hf Hf O O Hf O Hf O O Hf O O O O O O Hf O Hf O O Hf O O O Hf O Hf Hf O O Hf Hf O Al O Al Al Ba Al O O O O O O Al O Ba O Al O O", "tags": "1110110010000111110001001100101010111010100110110100000000110000011111112122121211122221112122111121111112211221122212222121222211221112112221121111111111111111111", "positions_angstrom": [[10.497, 3.41, 12.024], [10.274, 3.9, 9.385], [2.074, 0.627, 9.554], [2.556, 7.418, 8.776], [10.369, 2.764, 10.547], [7.27, 1.205, 13.479], [2.048, 0.667, 7.949], [3.734, 3.728, 6.016], [1.559, 9.62, 9.888], [0.396, 8.59, 7.732], [4.088, 7.032, 8.426], [5.14, 9.681, 6.897], [4.251, 5.845, 7.339], [7.88, 8.328, 15.95], [5.113, -0.096, 11.961], [8.674, 5.407, 11.604], [0.606, 7.279, 10.254], [3.042, 6.457, 11.636], [7.866, 5.01, 7.627], [4.957, 4.532, 6.7], [5.914, 10.472, 8.099], [8.276, 10.481, 9.261], [1.022, 4.642, 8.59], [4.654, 8.32, 7.636], [6.335, 1.428, 10.301], [6.498, 8.936, 10.316], [7.579, 8.41, 7.927], [7.849, 2.363, 8.366], [9.556, 8.373, 16.257], [9.134, 9.117, 5.855], [8.349, 2.658, 15.325], [1.551, 3.405, 7.678], [7.091, 4.184, 10.034], [1.189, 8.236, 9.08], [7.239, 8.934, 12.952], [1.572, 6.175, 11.013], [4.969, 7.922, 12.17], [7.139, 3.821, 8.446], [5.685, 5.48, 11.734], [9.204, 5.132, 5.484], [4.633, 6.607, 11.335], [6.347, 9.361, 5.822], [3.873, 10.435, 6.224], [1.941, 5.085, 9.83], [6.064, 9.092, 11.894], [7.524, 7.031, 5.74], [7.137, 3.817, 12.846], [1.07, 1.7, 10.259], [2.306, 0.413, 6.366], [3.59, 0.927, 10.051], [7.704, 5.474, 6.078], [7.001, 9.549, 8.922], [0.225, 5.644, 5.871], [2.143, 3.384, 6.136], [7.676, 8.526, 6.302], [5.615, 3.677, 7.917], [6.231, 4.824, 5.672], [2.024, 1.841, 5.632], [4.886, 6.717, 9.745], [8.972, 1.953, 10.718], [0.423, 7.21, 5.415], [0.58, 5.734, 7.465], [1.295, 9.807, 5.7], [1.266, 4.502, 5.307], [0.193, 8.676, 6.14], [7.153, 4.816, 11.541], [9.896, 4.868, 12.577], [7.832, 1.461, 9.697], [0.703, 5.8, 12.307], [7.136, 1.609, 15.067], [4.713, 2.436, 11.996], [4.87, 1.187, 11.012], [9.021, 5.829, 21.859], [2.099, -0.532, 17.981], [7.272, 8.582, 23.632], [5.524, 7.293, 23.253], [3.777, 4.462, 20.068], [2.026, 3.309, 21.669], [3.728, 1.908, 19.895], [3.776, 0.899, 23.691], [9.448, 4.762, 14.083], [0.476, 7.193, 19.434], [4.027, 5.53, 16.366], [9.028, 2.05, 23.257], [0.273, -0.535, 22.158], [5.53, 3.301, 21.672], [0.277, 0.899, 23.686], [7.341, 9.19, 19.91], [3.134, 3.017, 15.518], [4.965, 2.075, 17.602], [9.022, 7.294, 23.251], [0.076, 5.587, 18.083], [3.769, 8.583, 23.627], [7.273, 6.141, 23.679], [5.833, 6.957, 18.339], [5.265, 9.677, 17.822], [6.861, 4.723, 16.101], [10.188, 6.905, 16.565], [7.273, 4.71, 22.152], [9.21, 8.376, 19.543], [7.168, 1.929, 19.755], [7.255, 4.489, 19.934], [5.456, 8.512, 19.545], [0.274, -0.748, 19.942], [2.101, 8.404, 19.417], [3.771, 6.143, 23.678], [3.773, 3.338, 23.624], [1.979, 3.258, 19.615], [0.342, 0.587, 18.221], [0.269, 8.584, 23.623], [3.772, 4.712, 22.152], [7.183, 5.429, 18.057], [8.622, 6.681, 18.687], [7.278, 0.897, 23.694], [3.774, -0.535, 22.165], [0.275, 3.34, 23.62], [3.807, 5.885, 18.428], [5.527, 8.552, 21.674], [2.024, 5.832, 21.855], [5.528, 2.047, 23.259], [2.026, 0.579, 21.87], [9.169, 1.695, 17.908], [5.523, 5.825, 21.862], [2.031, 4.832, 18.327], [2.021, 8.555, 21.669], [9.026, 3.304, 21.669], [2.026, 2.051, 23.255], [5.527, 0.576, 21.877], [3.754, 0.636, 18.353], [8.89, 4.181, 17.87], [9.024, 0.58, 21.873], [7.275, -0.538, 22.166], [0.125, 4.428, 19.952], [0.427, 4.015, 16.577], [3.831, -0.694, 19.974], [2.022, 7.295, 23.248], [2.58, 7.383, 17.741], [5.505, 2.967, 19.618], [0.273, 4.714, 22.147], [7.278, 3.338, 23.627], [9.018, 8.555, 21.672], [8.902, 2.908, 19.593], [4.831, 3.698, 16.274], [0.274, 6.144, 23.674], [9.551, 2.856, 16.608], [3.782, 7.279, 19.936], [7.734, 4.791, 14.54], [6.923, 7.887, 14.38], [9.908, 0.58, 13.756], [6.064, 2.448, 13.058], [7.161, 6.285, 13.926], [5.471, 8.528, 15.18], [5.77, 2.537, 14.813], [2.079, 2.004, 17.904], [10.326, 9.079, 15.053], [5.382, 4.409, 18.175], [1.657, 2.776, 16.317], [9.629, 9.287, 17.672], [2.942, 7.536, 15.318], [7.052, 0.411, 16.064], [6.336, 9.378, 16.434], [0.326, 1.901, 19.775], [0.368, 1.557, 16.012]]}, "run_times": ["melt and quench of 2 cells with the learned potential PET-MAD, 64 runs (163 atoms): 2,420 to 5,878 s each on 4 vCPUs (AMD EPYC, Intel Xeon).", "r²SCAN relaxation, 127 runs (163 atoms): 106 to 1,000 s each on 16 vCPUs (AMD EPYC, Intel Xeon).", "HSE06 single point, 4 runs (163 atoms): 404 to 1,352 s each on 16 vCPUs (AMD EPYC, Intel Xeon)."]}